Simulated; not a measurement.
{"series": "Permittivity and gap: rutile TiO₂ with 1 Al for Ti and 1 Ta for Ti in 8 formula units, in the lowest arrangement found, as a (110) film under biaxial strain", "what_changes": "the strain", "about": "These values are gathered from the members' own records, and the series may have further members that aren't given here. A pair of members is compared in the methods that have both. The methods disagree on it if two put it in opposite orders, each by more than any stated margin, and it's otherwise too close to tell if one is within that margin. Signs are counted likewise. A percentage is null where the mean size is within the margin. Agreement between methods doesn't show that they're right.", "quantities": [{"quantity": "1000 over the static permittivity normal to the film", "methods_and_checks": ["DFT in VASP at 0 K, in small ordered cells, from structures that the learned potential PET-MAD proposed. Each functional has its own relaxations. A ferroelectric cell's permittivity is that of one frozen domain. So a dopant or strain that makes it more polar can lower it here, and yet raise it at room temperature, by bringing the Curie point nearer. No such permittivity has a check against measurements. Of the checks against measurements that bear on such cells, r²SCAN+rVV10 passed 1 and missed 4, as the members' records say. It missed the check of changes with doping and alloying. A doped cell is one arrangement in one shape of cell, either of which can decide the sign of a change. Undoped rutile TiO₂ is much too soft here. Its permittivity in r²SCAN+rVV10 is about 270 along a and 440 along c, against a measured 90 and 167 at room temperature, and 115 and 251 at 4 K (Samara and Peercy). So it probably turns polar too readily with strain or dopants. In PBEsol even the stress-free crystal distorts, by its vibration at (½, ½, ¼), which the real one doesn't."], "members": [{"member": "−2%", "note": "As the cell repeats, its added Al and Ta atoms form endless rows of sites under 4.7 Å apart. By formal charges, its ions' shifts give a polarisation in µC/cm² of 4.6 in r²SCAN+rVV10, 4.7 in PBEsol and 4.9 in the LDA. Its own record lists a doubt.", "r²SCAN+rVV10": 9.8, "PBEsol": 10.8, "LDA": 10.6}, {"member": "0%", "note": "As the cell repeats, its added Al and Ta atoms form endless rows of sites under 4.7 Å apart. By formal charges, its ions' shifts give a polarisation in µC/cm² of 6.6 in r²SCAN+rVV10, 7.4 in PBEsol and 6.7 in the LDA. Its own record lists a doubt.", "r²SCAN+rVV10": 7.0, "PBEsol": 7.0, "LDA": 7.0}, {"member": "+2%", "note": "As the cell repeats, its added Al and Ta atoms form endless rows of sites under 4.7 Å apart. By formal charges, its ions' shifts give a polarisation in µC/cm² of 10.7 in r²SCAN+rVV10, 15.3 in PBEsol and 12.2 in the LDA. Its own record lists a doubt.", "r²SCAN+rVV10": 5.7, "PBEsol": 7.6, "LDA": 4.8}], "agreement": {"margin": 0.3, "all methods": {"on_each_member's_sign": {"agree": 3, "disagree": 0}, "on_each_pair's_order": {"agree": 2, "disagree": 1}}, "PBEsol against r²SCAN+rVV10": {"on_each_member's_sign": {"agree": 3, "disagree": 0}, "on_each_pair's_order": {"agree": 2, "disagree": 1}, "mean_difference": 0.967, "mean_absolute_difference_as_percent_of_the_mean_size": 12.9, "mean_absolute_difference_in_changes_between_members_as_percent_of_their_mean_size": 46.3}, "LDA against r²SCAN+rVV10": {"on_each_member's_sign": {"agree": 3, "disagree": 0}, "on_each_pair's_order": {"agree": 3, "disagree": 0}, "mean_difference": -0.0333, "mean_absolute_difference_as_percent_of_the_mean_size": 7.6, "mean_absolute_difference_in_changes_between_members_as_percent_of_their_mean_size": 41.5}}}, {"quantity": "1000 over the mean static permittivity", "methods_and_checks": ["DFT in VASP at 0 K, in small ordered cells, from structures that the learned potential PET-MAD proposed. Each functional has its own relaxations. A ferroelectric cell's permittivity is that of one frozen domain. So a dopant or strain that makes it more polar can lower it here, and yet raise it at room temperature, by bringing the Curie point nearer. No such permittivity has a check against measurements. Of the checks against measurements that bear on such cells, r²SCAN+rVV10 passed 1 and missed 4, as the members' records say. It missed the check of changes with doping and alloying. A doped cell is one arrangement in one shape of cell, either of which can decide the sign of a change. Undoped rutile TiO₂ is much too soft here. Its permittivity in r²SCAN+rVV10 is about 270 along a and 440 along c, against a measured 90 and 167 at room temperature, and 115 and 251 at 4 K (Samara and Peercy). So it probably turns polar too readily with strain or dopants. In PBEsol even the stress-free crystal distorts, by its vibration at (½, ½, ¼), which the real one doesn't."], "members": [{"member": "−2%", "note": "As the cell repeats, its added Al and Ta atoms form endless rows of sites under 4.7 Å apart. By formal charges, its ions' shifts give a polarisation in µC/cm² of 4.6 in r²SCAN+rVV10, 4.7 in PBEsol and 4.9 in the LDA. Its own record lists a doubt.", "r²SCAN+rVV10": 15.6, "PBEsol": 15.8, "LDA": 16.1}, {"member": "0%", "note": "As the cell repeats, its added Al and Ta atoms form endless rows of sites under 4.7 Å apart. By formal charges, its ions' shifts give a polarisation in µC/cm² of 6.6 in r²SCAN+rVV10, 7.4 in PBEsol and 6.7 in the LDA. Its own record lists a doubt.", "r²SCAN+rVV10": 9.4, "PBEsol": 8.4, "LDA": 9.5}, {"member": "+2%", "note": "As the cell repeats, its added Al and Ta atoms form endless rows of sites under 4.7 Å apart. By formal charges, its ions' shifts give a polarisation in µC/cm² of 10.7 in r²SCAN+rVV10, 15.3 in PBEsol and 12.2 in the LDA. Its own record lists a doubt.", "r²SCAN+rVV10": 3.9, "PBEsol": 6.0, "LDA": 4.6}], "agreement": {"margin": 0.4, "all methods": {"on_each_member's_sign": {"agree": 3, "disagree": 0}, "on_each_pair's_order": {"agree": 3, "disagree": 0}}, "PBEsol against r²SCAN+rVV10": {"on_each_member's_sign": {"agree": 3, "disagree": 0}, "on_each_pair's_order": {"agree": 3, "disagree": 0}, "mean_difference": 0.433, "mean_absolute_difference_as_percent_of_the_mean_size": 11.4, "mean_absolute_difference_in_changes_between_members_as_percent_of_their_mean_size": 26.5}, "LDA against r²SCAN+rVV10": {"on_each_member's_sign": {"agree": 3, "disagree": 0}, "on_each_pair's_order": {"agree": 3, "disagree": 0}, "mean_difference": 0.433, "mean_absolute_difference_as_percent_of_the_mean_size": 4.5, "mean_absolute_difference_in_changes_between_members_as_percent_of_their_mean_size": 5.1}}}, {"quantity": "the permittivity between fields of ±1 MV/cm normal to the film", "methods_and_checks": ["DFT in VASP at 0 K, in small ordered cells, from structures that the learned potential PET-MAD proposed. Each functional has its own relaxations. Of the checks against measurements that bear on such cells, r²SCAN+rVV10 passed none and missed 1, as the members' records say. A doped cell is one arrangement in one shape of cell, either of which can decide the sign of a change."], "members": [{"member": "−2%", "note": "As the cell repeats, its added Al and Ta atoms form endless rows of sites under 4.7 Å apart. Its own record lists a doubt.", "r²SCAN+rVV10": 103.0, "PBEsol": 95.6, "LDA": 101.0}, {"member": "0%", "note": "As the cell repeats, its added Al and Ta atoms form endless rows of sites under 4.7 Å apart. The field switches it in r²SCAN+rVV10 and the LDA. Its own record lists a doubt.", "r²SCAN+rVV10": 203.0, "PBEsol": 159.0, "LDA": 187.0}, {"member": "+2%", "note": "As the cell repeats, its added Al and Ta atoms form endless rows of sites under 4.7 Å apart. The field switches it in every functional. Its own record lists a doubt.", "r²SCAN+rVV10": 162.0, "PBEsol": 179.0, "LDA": 153.0}], "agreement": {"margin": 4.8, "all methods": {"on_each_member's_sign": {"agree": 3, "disagree": 0}, "on_each_pair's_order": {"agree": 2, "disagree": 1}}, "PBEsol against r²SCAN+rVV10": {"on_each_member's_sign": {"agree": 3, "disagree": 0}, "on_each_pair's_order": {"agree": 2, "disagree": 1}, "mean_difference": -11.5, "mean_absolute_difference_as_percent_of_the_mean_size": 14.6, "mean_absolute_difference_in_changes_between_members_as_percent_of_their_mean_size": 61.0}, "LDA against r²SCAN+rVV10": {"on_each_member's_sign": {"agree": 3, "disagree": 0}, "on_each_pair's_order": {"agree": 3, "disagree": 0}, "mean_difference": -9.0, "mean_absolute_difference_as_percent_of_the_mean_size": 5.8, "mean_absolute_difference_in_changes_between_members_as_percent_of_their_mean_size": 14.0}}}, {"quantity": "the gap, in eV", "methods_and_checks": ["DFT in VASP at 0 K, in small ordered cells, from structures that the learned potential PET-MAD proposed. Each functional has its own relaxations, but for the hybrids and any G₀W₀, which are on the r²SCAN+rVV10 structures. Of the checks against measurements that bear on such cells, HSE06 passed 1 and missed none, as the members' records say. A doped cell is one arrangement in one shape of cell, either of which can decide the sign of a change."], "members": [{"member": "−2%", "note": "As the cell repeats, its added Al and Ta atoms form endless rows of sites under 4.7 Å apart. Its own record lists a doubt.", "r²SCAN+rVV10": 2.41, "PBEsol": 2.03, "LDA": 1.98, "HSE06": 3.62, "dielectric-dependent hybrid": 3.44}, {"member": "0%", "note": "As the cell repeats, its added Al and Ta atoms form endless rows of sites under 4.7 Å apart. Its own record lists a doubt.", "r²SCAN+rVV10": 2.35, "PBEsol": 1.99, "LDA": 1.94, "HSE06": 3.56, "dielectric-dependent hybrid": 3.33}, {"member": "+2%", "note": "As the cell repeats, its added Al and Ta atoms form endless rows of sites under 4.7 Å apart. Its own record lists a doubt.", "r²SCAN+rVV10": 2.36, "PBEsol": 2.02, "LDA": 1.96, "HSE06": 3.54, "dielectric-dependent hybrid": 3.32}], "agreement": {"margin": 0.02, "all methods": {"on_each_member's_sign": {"agree": 3, "disagree": 0}, "on_each_pair's_order": {"agree": 1, "disagree": 0, "too_close_to_tell": 2}}, "PBEsol against r²SCAN+rVV10": {"on_each_member's_sign": {"agree": 3, "disagree": 0}, "on_each_pair's_order": {"agree": 1, "disagree": 0, "too_close_to_tell": 2}, "mean_difference": -0.36, "mean_absolute_difference_as_percent_of_the_mean_size": 15.2, "mean_absolute_difference_in_changes_between_members_as_percent_of_their_mean_size": 66.7}, "LDA against r²SCAN+rVV10": {"on_each_member's_sign": {"agree": 3, "disagree": 0}, "on_each_pair's_order": {"agree": 1, "disagree": 0, "too_close_to_tell": 2}, "mean_difference": -0.413, "mean_absolute_difference_as_percent_of_the_mean_size": 17.4, "mean_absolute_difference_in_changes_between_members_as_percent_of_their_mean_size": 50.0}, "HSE06 against r²SCAN+rVV10": {"on_each_member's_sign": {"agree": 3, "disagree": 0}, "on_each_pair's_order": {"agree": 2, "disagree": 0, "too_close_to_tell": 1}, "mean_difference": 1.2, "mean_absolute_difference_as_percent_of_the_mean_size": 50.6, "mean_absolute_difference_in_changes_between_members_as_percent_of_their_mean_size": 50.0}, "dielectric-dependent hybrid against r²SCAN+rVV10": {"on_each_member's_sign": {"agree": 3, "disagree": 0}, "on_each_pair's_order": {"agree": 2, "disagree": 0, "too_close_to_tell": 1}, "mean_difference": 0.99, "mean_absolute_difference_as_percent_of_the_mean_size": 41.7, "mean_absolute_difference_in_changes_between_members_as_percent_of_their_mean_size": 116.7}}}]}